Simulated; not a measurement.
{"step": "iPr-amd* → CH3CH(CH3)NC(CH3)NC(CH3)CH3* + H*", "abbreviations": {"iPr-amd": "N,N'-diisopropylacetamidinate, C8H17N2"}, "face": "Cu(111)", "about": "Part of a network of reactions for the thermal atomic layer deposition of Cu on itself. The slab was cut from the crystal at rev-vdW-DF2's lattice (a = 3.608 Å), and is 6.2 Å thick, with its lowest 50% of atoms held. In rev-vdW-DF2's tests of this slab with Cl, CO and an adatom, a finer k-mesh than the energies' moved an energy of adsorption by up to 0.02 eV (1.4%), a wider cell (where the site was the same) by 0.03 eV (2.2%), and more held layers by 0.04 eV (3.0%), where the percentages are of those energies' mean size.", "method": "Plane-wave PAW DFT in our DFT code. rev-vdW-DF2 made the structures and vibrations, from starts that learned potentials proposed, and r²SCAN+rVV10, optB88-vdW and RPBE are single points on those structures. optB88-vdW is close kin to rev-vdW-DF2, so their agreement shows little, and RPBE has no dispersion, so it binds large fragments too weakly. A star marks what is adsorbed. Each fragment is alone in its cell on a clean face, where a film that grows is crowded and rough. Energies are electronic, with no zero-point energy unless they say so. The slab is Cu100, with its lowest 50 atoms held, in a cell of 1.41 nm² by 25 Å, with a dipole correction. Its k-mesh is 2×2 shifted for structures and 3×3 shifted for energies, which are extrapolated from a Gaussian smearing of 0.2 eV. Each energy had a search for lower electronic states. rev-vdW-DF2's also tested for a magnet, and the other methods have spin only where it found one. Wavenumbers are with the slab held still, so by the reduced mass the stretch of a bond to one of its atoms is too low, by up to about half where that atom is much the lighter. Reactants and products are each at their lowest found, and apart, from runs that aren't among those timed here. Atoms count as bonded within 1.22 times the sum of their covalent radii plus 0.1 Å, and hollows of different stacking aren't told apart.", "search": "The learned potential PET-MAD began 18 scans and 40 guesses with the bonds half made, and refined the lowest, which it also tried at 24 other places. Another learned potential climbed from 32 copies of the lowest tops. DFT tried 4 of the lowest paths, and a lower one may exist. Moves between sites and conformers are taken to be faster than the step. One calculator jumped between all these structures, which is the likely cause of any warning on its trajectory's energy.", "known_errors": ["Against 15 barriers of small molecules on Ru, Rh, Ir and NiAl, derived from measurements (three are those of functionals that match molecular beams, one of them RPBE), the mean absolute error was 0.41 eV (46% of the mean size) in rev-vdW-DF2, 0.50 (55%) in r²SCAN+rVV10, 0.35 (39%) in optB88-vdW and 0.16 (18%) in RPBE. On average rev-vdW-DF2 put the 7 from the gas 0.56 eV (77%) too low, the 5 splittings on the surface 0.29 eV (31%) too low and the 3 recombinations 0.28 eV (22%) too high. In rev-vdW-DF2, 29 differences between them of over 0.2 eV (0.87 on average) were 58% off, and 86% had the right sign. So rev-vdW-DF2 missed our pass mark (0.2 eV and 25%, with differences under 50% off and 85% right in sign). RPBE met it. Trends between faces are barely tested. No measured case had a halogen, a precursor or a large ligand, or was on Mo or a silicide.", "A random 162 steps were searched again on PET-MAD alone, about three times as hard and from another seed. In rev-vdW-DF2 its top was over 0.1 eV lower (about 14% of a typical barrier) in 24, and that much higher in 11. Only 10 of the lower ones were converged saddles that lead to the products, and those were at most 0.5 eV lower.", "As a test of the program alone, VASP made r²SCAN+rVV10 single points on the same structures for 1099 steps of smaller fragments without spin. Its barriers differed from our DFT code's by a mean 0.004 eV (0.6% of their mean size), and by at most 0.03."], "outcome": "The top is a saddle that was converged on DFT's forces, with a negative curvature along its mode. DFT relaxations from its two sides gave the structures before and after it. Those could stop at 0.05 eV/Å, so either may be a shelf and no true minimum.", "top_above_the_reactants_eV": {"rev-vdW-DF2": 1.07, "r²SCAN+rVV10": 1.08, "optB88-vdW": 1.12, "RPBE": 1.2, "range": "0.13 eV, 12% of their mean size (0.05 eV without RPBE)"}, "reaction_energy_eV": {"rev-vdW-DF2": 0.65, "r²SCAN+rVV10": 0.49, "optB88-vdW": 0.74, "RPBE": 0.98, "range": "0.49 eV, 69% of their mean size (0.25 eV without RPBE)", "signs": "agree"}, "rates": {"about": "By transition-state theory, at kT/h over the highest in free energy of the top and the two sides, with no tunnelling, diffusion or count of equivalent paths. Where two fragments meet, a constant is per site, and is to be multiplied by both coverages. The adsorbate's atoms vibrate harmonically on a rigid slab, with imaginary modes and those under 50 cm⁻¹ raised to that, which understates the entropy of what is loosely bound.", "°C": [200, 300, 400], "forward": {"rev-vdW-DF2_zero_point_change_to_the_top_eV": -0.2, "rev-vdW-DF2_prefactor_over_the_top_at_300_°C_per_s": "5.0e+12", "log10_rate_constant_per_s": {"rev-vdW-DF2": [3.4, 5.1, 6.3], "r²SCAN+rVV10": [3.3, 5.0, 6.2], "optB88-vdW": [2.8, 4.6, 5.9], "RPBE": [2.0, 3.9, 5.3], "range": [1.4, 1.2, 1.0], "range_without_RPBE": [0.6, 0.5, 0.4]}}, "backward": {"rev-vdW-DF2_zero_point_change_to_the_top_eV": -0.03, "rev-vdW-DF2_prefactor_over_the_top_at_300_°C_per_s": "1.9e+13", "log10_rate_constant_per_s": {"rev-vdW-DF2": [9.0, 9.8, 10.4], "r²SCAN+rVV10": [7.2, 8.3, 9.1], "optB88-vdW": [9.5, 10.2, 10.7], "RPBE": [11.2, 11.6, 11.9], "range": [4.0, 3.3, 2.8], "range_without_RPBE": [2.3, 1.9, 1.6]}}}, "in_rev-vdW-DF2": {"apart": {"iPr-amd*": "N to 1 Cu (×2)", "CH3CH(CH3)NC(CH3)NC(CH3)CH3*": "C to 1 Cu; N to 2 Cu; N to 1 Cu", "H*": "H to 3 Cu"}, "along_the_path": {"before": {"eV_against_the_top_on_the_structures_mesh": -1.06, "parting_C7–H8_Å": 1.12, "bonded": "N to 1 Cu (×2)"}, "top": {"eV_against_the_top_on_the_structures_mesh": 0.0, "parting_C7–H8_Å": 1.86, "bonded": "N to 1 Cu (×2); H to 2 Cu"}, "after": {"eV_against_the_top_on_the_structures_mesh": -0.41, "parting_C7–H8_Å": 3.67, "bonded": "N to 1 Cu (×2); H to 3 Cu"}}, "at_the_top": {"bonds_to_the_slab_Å": {"N6–Cu(s)": [2.08], "H8–Cu(s)": [1.72, 1.72], "N17–Cu(s)": [2.0]}, "own_bonds_Å": {"C1–C5": 1.51, "C5–N6": 1.36, "N6–C7": 1.36, "C7–C9": 1.5, "C7–C13": 1.5, "C5–N17": 1.32, "N17–C18": 1.48, "C18–C20": 1.53, "C18–C24": 1.53}, "bader_charge_e": -0.41, "bader_charges_e": {"C1": 0.02, "C5": 1.03, "N6": -1.17, "C7": 0.47, "C9": 0.02, "C13": 0.01, "N17": -1.1, "C18": 0.33, "C20": 0.02, "C24": 0.02}, "work_function_eV": {"clean": 5.04, "with_it": 3.82}, "d_band_centre_of_the_bonded_atoms_when_clean_eV": -2.45, "largest_move_of_a_slab_atom_Å": 0.2, "wavenumbers_cm-1": "424i 36 52 62 74 94 128 143 159 172 180 189 213 232 240 248 269 283 325 373 409 421 482 487 537 560 674 718 775 831 864 888 893 928 938 946 993 1004 1009 1052 1085 1112 1117 1155 1210 1263 1267 1318 1339 1343 1346 1352 1367 1385 1397 1404 1420 1421 1424 1433 1437 1443 1450 1460 1503 2706 2871 2910 2930 2934 2961 2967 2978 2994 2997 3009 3012 3020 3023 3034 3091", "structure_Å": "C1 0.00 0.00 4.36; H2 0.91 -0.56 4.61; H3 0.08 1.00 4.79; H4 -0.84 -0.51 4.84; C5 -0.18 0.08 2.85; N6 0.28 1.21 2.25; C7 1.28 2.00 2.72; H8 2.08 2.45 1.10; C9 0.95 3.43 3.05; H10 0.62 3.45 4.12; H11 1.81 4.10 2.95; H12 0.11 3.81 2.44; C13 2.51 1.43 3.37; H14 2.39 1.41 4.47; H15 2.72 0.42 3.01; H16 3.38 2.07 3.15; N17 -0.82 -0.83 2.15; C18 -1.55 -1.95 2.78; H19 -1.91 -2.54 1.91; C20 -0.68 -2.94 3.56; H21 0.24 -3.15 3.00; H22 -1.23 -3.89 3.68; H23 -0.41 -2.59 4.57; C24 -2.84 -1.52 3.49; H25 -3.45 -2.41 3.71; H26 -2.67 -0.99 4.44; H27 -3.43 -0.86 2.83; Cu(s) 0.34 1.48 0.19; Cu(s) 2.96 1.48 0.00; Cu(s) 1.70 3.69 -0.03; Cu(s) -0.89 -0.76 0.16"}}, "notes": ["Whatever has over nine atoms other than H is in a wider cell than the rest. Each energy is taken against its own cell's clean slab."], "run_times": ["a search for a fragment's poses with the learned potential PET-MAD (127 atoms): 1,920 s on 16 vCPUs (Intel Xeon).", "a search for a step's saddles with the learned potential PET-MAD (127 atoms): 1,753 s on 16 vCPUs (AMD EPYC).", "rev-vdW-DF2 search for a saddle and its ends in our DFT code, with the learned potential PET-MAD choosing the steps, 2 runs (127 atoms): 1,895 to 2,020 s each on 16 vCPUs (AMD EPYC, Intel Xeon).", "rev-vdW-DF2 relaxation of a slab in our DFT code (100 atoms): 52 s on 16 vCPUs (AMD EPYC).", "rev-vdW-DF2 single point on a slab in our DFT code, with a search for lower electronic states, 3 runs (100 to 127 atoms): 39 to 812 s each on 16 vCPUs (AMD EPYC, Intel Xeon).", "r²SCAN+rVV10 single point on a slab in our DFT code, with a search for lower electronic states, 2 runs (100 to 127 atoms): 264 to 651 s each on 16 vCPUs (AMD EPYC).", "optB88-vdW single point on a slab in our DFT code, with a search for lower electronic states, 2 runs (100 to 127 atoms): 84 to 194 s each on 16 vCPUs (AMD EPYC, Intel Xeon).", "RPBE single point on a slab in our DFT code, with a search for lower electronic states, 2 runs (100 to 127 atoms): 118 to 280 s each on 16 vCPUs (Intel Xeon).", "searches for saddles and their ends with a learned potential, and not DFT (127 atoms): 34 s on one shared H100.", "rev-vdW-DF2 force constants of an adsorbate by finite differences in our DFT code, 5 runs (127 atoms): 953 to 2,818 s each on 16 vCPUs (AMD EPYC, Intel Xeon)."]}